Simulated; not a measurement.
{"formula": "CaBi2SnO6", "space_group": "R3", "property": "Raman spectrum", "method": {"name": "harmonic modes at Γ, from force constants, Born charges and Raman tensors by perturbation theory in r²SCAN, with Placzek's formula for a powder's areas at 532 nm and 300 K, off resonance", "program": "The DFT code, with our own scripts for the modes, their symmetries and their areas", "known_error": "In our tests on 40 insulators, half of 110 measured Raman lines were met within 1.4%, and nine in ten within 7%; the line of largest area was the one that is measured strongest in 8 of 10 crystals (whose spectra we took from memory), and no efficiency was set against a measured one."}, "notes": ["Strongest means of largest area. Widths aren't calculated, and a narrow line may stand taller.", "Only a few kinds of bond are examined in naming a mode's motion, so it may also stretch others.", "Polar modes are given at their transverse frequencies, with only the Raman area that is scattered within about 15 cm⁻¹ of those. Their longitudinal and oblique waves scatter at other frequencies, and are left out of the lines, the total and the shares.", "The vibrations are calculated without spin–orbit coupling, which can shift them with such heavy atoms.", "Stability away from Γ wasn't calculated.", "The remaining notes are on the crystal's structure and ground state.", "With spin–orbit coupling a gap in r²SCAN is usually too narrow, so it needn't be nearer the real one than the gap without."], "caution": "Some of these results are doubtful; see the notes after them.", "values": {"lines_allowed_by_symmetry": 18, "strongest_line_cm-1": 73, "strongest_line_percent_of_area": 33, "strongest_line_efficiency_1e-9_per_cm_per_sr": 990, "total_efficiency_1e-9_per_cm_per_sr": 3000, "lines": [{"frequency_cm-1": 73, "symmetry": "E", "area_percent_of_strongest": 100, "kinetic_energy_and_motion": "Bi 81%"}, {"frequency_cm-1": 107, "symmetry": "A", "area_percent_of_strongest": 2, "kinetic_energy_and_motion": "Bi 84%"}, {"frequency_cm-1": 133, "symmetry": "E", "area_percent_of_strongest": 57, "kinetic_energy_and_motion": "Bi 48%, Sn 23%, O 23%"}, {"frequency_cm-1": 145, "symmetry": "A", "area_percent_of_strongest": 74, "kinetic_energy_and_motion": "O 42%, Bi 31%, Sn 19%"}, {"frequency_cm-1": 229, "symmetry": "A", "area_percent_of_strongest": 2, "kinetic_energy_and_motion": "O 68%"}, {"frequency_cm-1": 239, "symmetry": "E", "area_percent_of_strongest": 3, "kinetic_energy_and_motion": "O 77%"}, {"frequency_cm-1": 253, "symmetry": "E", "area_percent_of_strongest": 1, "kinetic_energy_and_motion": "Ca 51%, O 34%"}, {"frequency_cm-1": 258, "symmetry": "A", "area_percent_of_strongest": 3, "kinetic_energy_and_motion": "Ca 65%"}, {"frequency_cm-1": 270, "symmetry": "A", "area_percent_of_strongest": 4, "kinetic_energy_and_motion": "O 96%"}, {"frequency_cm-1": 287, "symmetry": "E", "area_percent_of_strongest": 23, "kinetic_energy_and_motion": "O 61%, Sn 20%, Ca 18%"}, {"frequency_cm-1": 317, "symmetry": "E", "area_percent_of_strongest": 8, "kinetic_energy_and_motion": "O 96%"}, {"frequency_cm-1": 319, "symmetry": "A", "area_percent_of_strongest": 11, "kinetic_energy_and_motion": "O 74%, Sn 23%"}, {"frequency_cm-1": 371, "symmetry": "E", "area_percent_of_strongest": 6, "kinetic_energy_and_motion": "O 98%"}, {"frequency_cm-1": 458, "symmetry": "E", "area_percent_of_strongest": 1, "kinetic_energy_and_motion": "O 95%; stretches Sn–O"}, {"frequency_cm-1": 474, "symmetry": "A", "area_percent_of_strongest": "<1", "kinetic_energy_and_motion": "O 97%"}, {"frequency_cm-1": 531, "symmetry": "E", "area_percent_of_strongest": 2, "kinetic_energy_and_motion": "O 93%; stretches Sn–O"}, {"frequency_cm-1": 547, "symmetry": "A", "area_percent_of_strongest": 2, "kinetic_energy_and_motion": "O 96%; stretches Sn–O"}, {"frequency_cm-1": 621, "symmetry": "A", "area_percent_of_strongest": 5, "kinetic_energy_and_motion": "O 100%; stretches Sn–O"}], "optical_modes_by_where_symmetry_allows_them": {"Raman and infrared": "9A + 9E"}, "mean_electronic_permittivity": 5.04}, "structure": {"cell": {"a": 5.89, "c": 14.804}, "sites": [["Ca", "3a", 0, 0, 0], ["Bi", "3a", 0, 0, 0.2175], ["Bi", "3a", 0, 0, 0.717], ["Sn", "3a", 0, 0, 0.5082], ["O", "9b", 0.0111, 0.4187, 0.7793], ["O", "9b", 0.033, 0.7551, 0.6069]], "relaxed_in": "r²SCAN", "starting_structure": "a calculated one from the Alexandria database"}, "ground_state": {"method": "r²SCAN", "program": "dft", "energy_above_hull_meV_per_atom": 39, "magnetic_order": "none"}, "notes_on_the_results": {"notes": ["The line at 145 cm⁻¹ is 74% as strong as the strongest, so the calculation's error could make them change places.", "For the three strongest lines, the sites with at least 15% of the kinetic energy are: Bi2 (49%) and Bi1 (32%) in the E line at 73 cm⁻¹; Bi2 (27%), O1 (26%), Sn (19%) and O2 (16%) in the A line at 145 cm⁻¹; Bi1 (33%) and Sn (23%) in the E line at 133 cm⁻¹. An element's sites are numbered in the structure's order.", "The remaining notes are on the crystal's structure and ground state.", "Without spin–orbit coupling, a wide gap in r²SCAN of an oxide of Bi is typically within about 10% of the measured edge of absorption."]}, "run_times": {"this_property": ["r²SCAN DFPT Γ-point phonons, permittivity and Born charges with their ground state (10 atoms, 4×4×4 k-mesh, further k-points of its own for the field's response): 18 s on 16 vCPUs (Intel Xeon).", "r²SCAN DFPT Raman tensors and χ⁽²⁾ with their ground state (10 atoms, 3×3×3 k-mesh, 4×4×4 k-mesh for the density and further k-points of its own for the field's response): 38 s on 16 vCPUs (Intel Xeon).", "Together these used 15 vCPU-minutes."]}}